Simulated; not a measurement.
{"formula": "ZrPt3Si2", "space_group": "C2/m", "property": "Bader charges", "method": {"name": "r²SCAN, with Bader's analysis of the density", "program": "our DFT code", "known_error": "In our tests on over 100 crystals, our DFT code's and VASP's mean charges of an element differed by 0.01 e in the median, and by about 0.3 e at most, in perchlorates, where our DFT code's match a calculation with all the electrons."}, "notes": ["Sites are numbered by element in the order of the structure's list, and are given only where an element's atoms differ by 0.05 e or more.", "A Bader charge is not an oxidation state: in a salt it's usually smaller, and in an alloy it also counts how the atoms share the space.", "Our own script averages the atoms' charges, and gives any maximum of the density on a bond between two like atoms of a non-metal or metalloid to those atoms.", "Electrons between the atoms, as in an electride, count as an atom's unless the density has a maximum there.", "The values leave out spin–orbit coupling."], "values": {"mean_charges_e": {"Zr": 1.84, "Pt": -1.36, "Si": 1.12}, "charges_of_unlike_sites_e": {"Pt1": -1.19, "Pt2": -1.35, "Pt3": -1.45, "Pt4": -1.59, "Pt5": -1.15, "Si1": 1.19, "Si2": 1.06, "Si3": 1.12}, "mean_basin_volumes_Å3": {"Zr": 14.1, "Pt": 20.6, "Si": 10.2}}, "structure": {"cell": {"a": 16.09, "b": 3.89, "c": 9.705, "beta": 107.87}, "sites": [["Zr", "2a", 0, 0, 0], ["Zr", "4i", 0.1466, 0, 0.6814], ["Pt", "2d", 0, 0.5, 0.5], ["Pt", "4i", 0.0359, 0, 0.326], ["Pt", "4i", 0.2252, 0, 0.3849], ["Pt", "4i", 0.322, 0, 0.0508], ["Pt", "4i", 0.3861, 0, 0.8159], ["Si", "4i", 0.1987, 0, 0.1305], ["Si", "4i", 0.3626, 0, 0.5527], ["Si", "4i", 0.4592, 0, 0.2165]], "relaxed_in": "r²SCAN", "starting_structure": "a calculated one from the Alexandria database"}, "ground_state": {"method": "r²SCAN", "program": "our DFT code", "energy_above_hull_meV_per_atom": 70, "magnetic_order": "none"}, "run_times": {"this_property": ["Our DFT code, r²SCAN single point with Bader charges (18 atoms, 375 k-points): 50 s on 16 vCPUs (Intel Xeon)."]}}